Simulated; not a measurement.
{"formula": "Ba5Ru2O10", "space_group": "P6_3/mmc", "property": "pair of antisites", "of": {"defect": "Ba and Ru on each other's sites", "charge": 0}, "method": {"name": "r²SCAN supercell, relaxed in a fixed cell", "program": "dft", "known_error": "It wasn't checked against measurement; in seven tests a larger cell changed it by up to 0.34 eV, and may change it by more where the two atoms aren't neighbours or leave their sites."}, "notes": ["Only the neutral defect was calculated, though in a crystal with a gap a charged one may cost less.", "An element's sites are numbered in the order in which the structure lists them.", "The remaining notes are on the crystal's structure and ground state.", "A real form can lie above another if it is made at high pressure or temperature. DFT can also misrank two forms, as r²SCAN puts rutile above anatase, and hcp Co above bcc.", "r²SCAN can choose the wrong magnetic order, or give one to a crystal that really has none."], "caution": "The crystal's structure or ground state is in some doubt; see the notes after the results.", "structure": {"cell": {"a": 5.969, "c": 17.891}, "sites": [["Ba", "2c", "1/3", "2/3", 0.25], ["Ba", "4e", 0, 0, 0.1355], ["Ba", "4f", "1/3", "2/3", 0.0155], ["Ru", "4f", "1/3", "2/3", 0.6733], ["O", "2a", 0, 0, 0], ["O", "6h", 0.813, 0.626, 0.25], ["O", "12k", 0.4878, 0.9756, 0.6165]], "relaxed_in": "r²SCAN", "starting_structure": "a measured one from the Crystallography Open Database"}, "values": {"energy_to_exchange_two_nearby_atoms_eV": null}, "ground_state": {"method": "r²SCAN", "program": "dft", "energy_above_hull_meV_per_atom": 9, "magnetic_order": "antiferromagnetic"}, "notes_on_the_results": {"notes": ["Its energy isn't settled. Of the 81 atoms over 5.2 Å away, it moves 3 by more than the 0.5 Å that is allowed. The largest such move is O's 0.76 Å, so the supercell may be too small for it, or the crystal unstable. The crystal itself has a lower form, into which the defect lets it relax. With both atoms back on their own sites, the supercell of 136 atoms relaxes to 9 meV per atom under the crystal, or 1.27 eV in all. There O has moved furthest, by 0.81 Å, and to within 0.1 Å the space group is Cm. In a supercell of 136 atoms that repeats every 11.9 Å, the calculation gave 4.74 eV for the exchange of Ba3–Ru (3.38 Å). The swap is set against the supercell relaxed without it, which lies 1.27 eV under the undistorted crystal. A lone swap's energy in this crystal may be very different, so nothing here counts as a value. A learned potential (PET-OMat) finds the crystal itself ready to distort, as DFT does, so DFT started from the undistorted crystal. Other minima weren't looked for, and one may be lower.", "The remaining notes are on the crystal's structure and ground state.", "The crystal lies 9 meV per atom above another structure of this formula, one built by analogy with a form of Ba₅Nb₂O₁₀, in space group C222_1.", "Without a U, the gap in r²SCAN of a compound with moments on an open d shell can be several times too narrow.", "The ground state leaves out spin–orbit coupling, which is strong on Ru, and can change or remove the moments, and with them the order and any gap."]}, "run_times": {"this_property": ["The learned potential PET-OMat, relaxations of a supercell with an antisite pair (136 atoms, 3 defect positions): 88 s on 16 vCPUs (Intel Xeon).", "r²SCAN relaxation in a fixed cell, 5 runs (136 atoms, 4 k-points, spin-polarised): from 2.1 min (7 steps) to 10 min (29 steps) on 16 vCPUs, summing to 35 min.", "r²SCAN single point, 7 runs (spin-polarised): from 17 s (68 atoms, 8 k-points) to 2.4 min (136 atoms, 8 k-points) on 16 vCPUs (AMD EPYC), summing to 8.9 min.", "Together these used 12 vCPU-hours.", "Its runs, timed or not, include those on the perfect crystal."]}}